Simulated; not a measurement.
{"formula": "Rb2KAg3P2", "space_group": "R-3m", "property": "effective masses", "method": {"name": "r²SCAN+rVV10 without spin–orbit coupling or phonons, as the bare bands' conductivity masses, averaged over each edge's carriers at 300 K", "program": "The DFT code and BoltzTraP2 26.3.1", "known_error": "In our tests against HSE06 with spin–orbit coupling, r²SCAN's mean masses were 8% off for the electrons of 12 semiconductors and 13% off for the holes of nine, which were mostly too light."}, "notes": ["A carrier's mass is the harmonic mean over directions.", "The distance to the next band is the least at one k-point, among the states within 0.1 eV of the edge.", "Spin–orbit coupling splits a degenerate valence top, and can make the holes' density-of-states mass lighter.", "Coordinates of k are in the reciprocal axes of the conventional cell.", "The remaining notes are on the crystal's structure and ground state.", "The gap in r²SCAN+rVV10 is typically 20 to 30% too narrow, by our tests."], "structure": {"cell": {"a": 6.032, "c": 20.938}, "sites": [["Rb", "6c", 0, 0, 0.4073], ["K", "3a", 0, 0, 0], ["Ag", "9d", 0.5, 0, 0.5], ["P", "6c", 0, 0, 0.249]], "relaxed_in": "r²SCAN+rVV10", "starting_structure": "a calculated one, made by putting other elements into a structure from the Materials Project or the Crystallography Open Database and relaxing it with the learned potential PET-OMat"}, "values": {"electron_mass_mₑ": 0.38, "electron_masses_by_direction_mₑ": {"in the ab plane": 0.27, "along c": 1.9}, "electron_density_of_states_mass_mₑ": 0.53, "effective_density_of_conduction_states_at_300_K_per_cm3": 9.6e+18, "conduction_bottom_at": "zone-boundary point k = (0, 0, 1.5)", "distance_to_the_next_conduction_band_eV": 0.65, "hole_mass_mₑ": 1.3, "hole_masses_by_direction_mₑ": {"in the ab plane": 1.2, "along c": 1.7}, "hole_density_of_states_mass_mₑ": 2.9, "effective_density_of_valence_states_at_300_K_per_cm3": 1.2e+20, "valence_top_at": "zone-boundary point k = (0, 0, 1.5)", "distance_to_the_next_valence_band_eV": 0.0}, "ground_state": {"method": "r²SCAN+rVV10", "program": "dft", "energy_above_hull_meV_per_atom": 29, "magnetic_order": "none"}, "notes_on_the_results": {"notes": ["Two bands meet at the valence top, to within 5 meV."]}, "run_times": {"this_property": ["r²SCAN+rVV10 single point with band energies (8 atoms, 50 k-points, bands at 32 k-points): 8 s on 4 vCPUs (Intel Xeon).", "r²SCAN+rVV10 single point with band energies, 5 runs (8 atoms, 50 k-points): from 6 s (bands at 88 k-points) to 16 s (bands at 255 k-points) on 16 vCPUs, summing to 48 s.", "BoltzTraP2, band interpolation and Boltzmann transport (8 atoms, 5 bands, 540 irreducible k-points): 16 s on 4 vCPUs (Intel Xeon).", "Together these used 14 vCPU-minutes."]}}